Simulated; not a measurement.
{"material": "P6₃/mmc Ti₂AlN(0001) on P-62m Pd₂Si(0001)", "family": "joints between two conductors", "design": {"substrate": "Pd2Si", "film": "Ti2AlN", "fit": 1}, "method": "One abrupt interface between two stoichiometric slabs in vacuum, at 0 K, with the film strained to the substrate. Indices are on the axes of each space group's standard setting. Each crystal was relaxed beforehand in r²SCAN+rVV10 in VASP. The learned potential PET-MAD ranked its faces and endings, and with D3 chose the arrangement, and but for magnetic metals and some other magnets set the film's thinning and inner displacements and each slab's far face, which DFT holds as they are. r²SCAN+rVV10 in our DFT code (PAW, 480 eV, dipole correction) relaxed up to 6 Å on each side of the interface, and the same atoms of each slab alone, for up to three pairs of endings. The values are those of the pair with the highest work of separation less the cost of its two cuts, which is the potential's less what the bare slabs gain in DFT.", "check_against_measurements": {"summary": "The works were compared with published values for 30 pairs. The 6 pairs of solid elements, whose values rest on estimated surface energies, were 0.27 J/m² off (root mean square), but the 24 of a metal on a carbide, nitride or boride, mostly measured as liquid drops and then raised by 28% (the median by which the solid metals' calculated surface energies exceed their liquids' measured surface tensions), were 1.3 J/m² too high on average, and their differences hardly beat predicting none (1.15 against 1.26 J/m²). The work functions of 41 faces, nearly all of elements, were 0.31 eV off, and 0.11 eV too low on average. Works between other compounds, and the distance, are unchecked. About a fifth of the library was added after this comparison: most of its magnets, ordered alloys and semimetals, every crystal of over 24 atoms, and those with Pr, Nd or a noble gas.", "properties": {"work of separation": {"bar": "missed, with an error in a change of 1.18 J/m², against a bar of 0.45 and 1.44 for predicting no change", "least_change_taken_as_resolved": "1.45 J/m²"}, "contact potential": {"bar": "missed, with an error in a change of 0.41 eV, against a bar of 0.30 and 0.82 for predicting no change", "least_change_taken_as_resolved": "0.45 eV"}}}, "warnings": ["Nothing tests how far the two crystals would react in time, or whether this interface could be grown. Other faces, endings or oxygen contents can give very different values."], "substrate": {"formula": "Pd2Si", "space_group": "P-62m", "lattice_lengths_A": [6.466, 6.466, 3.492], "face": "(0001)", "cells_in_the_ending": 1, "outer_planes_before_relaxing": "Pd₃Si₂, Pd₃Si at 1.7 Å", "on_the_relaxed_bare_face": "each element's outermost atom lies at a depth of 0.0 Å for Pd and 0.3 Å for Si", "bare_work_function_eV": 4.53}, "film": {"formula": "Ti2AlN", "space_group": "P6_3/mmc", "lattice_lengths_A": [2.975, 2.975, 13.605], "face": "(0001)", "cells_in_the_ending": 1, "outer_planes_before_relaxing": "Ti, N at 1.2 Å, Ti at 2.3 Å", "on_the_relaxed_bare_face": "each element's outermost atom lies at a depth of 0.0 Å for Ti, 1.1 Å for N and 4.4 Å for Al", "note": "The lattice lengths are the unstrained crystal's, and the bare levels the strained film's.", "bare_work_function_eV": 4.92}, "fit": "13 cells of Ti₂AlN(0001) on 3 of Pd₂Si(0001), with [52-70] along [1-100], in 108.6 Å² and 212 atoms; the film is strained by +4.4% and +4.4% in the plane and −2.4% along its normal", "values": {"work_of_separation_J_per_m2": 4.19, "shortest_distance_across_A": 2.48, "contact_potential_eV": 0.39}, "standard_errors": {"work_of_separation_J_per_m2": 0.07, "contact_potential_eV": 0.07}, "definitions": {"work_of_separation_J_per_m2": "The energy to part the interface into two relaxed slabs, with the film still strained.", "shortest_distance_across_A": "The shortest distance between an atom of the substrate and one of the film.", "contact_potential_eV": "The film's work function less the substrate's, on the bare faces that join.", "standard_errors": "Rough allowances for tied endings, a field in a slab, charge in r²SCAN's bands or a semimetal's gap on the k-mesh. They aren't statistical, and leave out the method's own error."}, "search": ["the learned potential PET-MAD, with D3's dispersion, relaxed 64 placings of 4 pairs of endings, and has a work of separation of 4.62 J/m² for this one", "Pd₂Si ends, before relaxing and in one cell of its face, in Pd₃Si₂, Pd₃Si at 1.7 Å", "Ti₂AlN ends, before relaxing and in one cell of its face, in Ti, N at 1.2 Å, Ti at 2.3 Å"], "other_endings": ["in the same DFT with Pd₂Si ending in Pd₃Si, Pd₃Si₂ at 1.7 Å, which ranks 0.15 J/m² behind: contact potential +0.24 eV and work of separation 4.05 J/m², with a bare work function of 4.68 eV for Pd₂Si and Ti–Si nearest across (its joined cell's furthest atom, of Si, moved 1.55 Å; less sure, for a rearranged joined cell)", "in the same DFT with Pd₂Si ending in Pd₃Si, Pd₃Si₂ at 1.7 Å and Ti₂AlN ending in Al, Ti at 2.2 Å, which ranks 0.89 J/m² behind: contact potential −0.69 eV and work of separation 3.31 J/m², with a bare work function of 4.68 eV for Pd₂Si, a bare work function of 3.99 eV for Ti₂AlN and Al–Pd nearest across (its joined cell's furthest atom, of Al, moved 1.05 Å)", "another pair of endings ties with the first, in this ranking or in the potential's alone, so its values could have come first"], "bonding": "shortest distance across 2.48 Å (Ti–Pd, the film's atom first); contacts within 1.17 times their covalent radii and 0.7 Å of both atoms' shortest: Ti–Pd 19.3 per nm² at 2.48–3.18 Å, Ti–Si 12.0 per nm² at 2.58–2.89 Å", "structure": {"cell_A": [[0.0, 11.199, 0.0], [-9.698, -5.599, 0.0], [0.0, 0.0, 38.4]], "symbols": "Pd Pd Pd Si Pd Pd Pd Si Si Pd Pd Pd Si Pd Pd Pd Si Si Pd Pd Pd Si Pd Pd Pd Si Si Pd Pd Pd Si Pd Pd Pd Si Si Pd Pd Pd Si Pd Pd Pd Si Si Pd Pd Pd Si Pd Pd Pd Si Si Pd Pd Pd Si Pd Pd Pd Si Si Pd Pd Pd Si Pd Pd Pd Si Si Pd Pd Pd Si Pd Pd Pd Si Si Pd Pd Pd Si Pd Pd Pd Si Si Pd Pd Pd Si Pd Pd Pd Si Si Pd Pd Pd Si Pd Pd Pd Si Si Al Ti N Ti Al Ti N Ti Al Ti N Ti Al Ti N Ti Al Ti N Ti Al Ti N Ti Al Ti N Ti Al Ti N Ti Al Ti N Ti Al Ti N Ti Al Ti N Ti Al Ti N Ti Al Ti N Ti Al Ti N Ti Al Ti N Ti Al Ti N Ti Al Ti N Ti Al Ti N Ti Al Ti N Ti Al Ti N Ti Al Ti N Ti Al Ti N Ti Al Ti N Ti Al Ti N Ti Al Ti N Ti Al Ti N Ti", "substrate_atoms": 108, "positions_from_the_learned_potential_A": [[-7.7, 2.13, 6.65], [-4.0, 0.0, 6.65], [-4.46, 3.47, 6.65], [-6.47, 0.0, 6.52], [-2.37, 4.1, 8.3], [-1.73, 0.0, 8.3], [-5.6, 1.5, 8.3], [-6.47, 3.73, 8.11], [-3.23, 1.87, 8.11], [-7.75, 2.21, 10.03], [-3.91, 0.0, 10.03], [-4.51, 3.39, 10.03], [-6.47, -0.0, 10.02], [-2.38, 4.12, 11.74], [-1.71, -0.0, 11.74], [-5.61, 1.48, 11.74], [-6.47, 3.73, 11.74], [-3.23, 1.87, 11.74], [-7.74, 2.2, 13.48], [-3.92, -0.0, 13.48], [-4.5, 3.4, 13.48], [-6.47, 0.0, 13.48], [-2.37, 4.17, 15.25], [-1.72, 0.02, 15.2], [-5.63, 1.51, 15.21], [-6.46, 3.73, 15.18], [-3.24, 1.91, 15.18], [-7.71, 2.17, 17.0], [-3.97, 0.05, 16.84], [-4.5, 3.44, 17.0], [-6.39, -0.05, 16.98], [-2.34, 4.41, 18.75], [-1.94, 0.05, 18.69], [-5.53, 1.44, 18.73], [-6.46, 3.74, 18.64], [-3.19, 2.16, 18.69], [-1.23, 2.13, 6.65], [-7.24, 5.6, 6.65], [-7.7, -2.13, 6.65], [-0.0, 0.0, 6.52], [-5.6, -1.5, 8.3], [-4.96, 5.6, 8.3], [-8.83, -4.1, 8.3], [-9.7, -1.86, 8.11], [-6.47, -3.73, 8.11], [-1.28, 2.21, 10.03], [-7.14, 5.6, 10.03], [-7.74, -2.21, 10.03], [-9.7, 5.6, 10.02], [-5.61, -1.48, 11.74], [-4.95, 5.6, 11.74], [-8.84, -4.12, 11.74], [-0.0, 3.73, 11.74], [-6.47, -3.73, 11.74], [-1.27, 2.2, 13.48], [-7.15, 5.6, 13.48], [-7.74, -2.2, 13.48], [0.0, 0.0, 13.48], [-5.63, -1.51, 15.2], [-4.95, 5.57, 15.2], [-8.88, -4.14, 15.25], [-9.7, -1.87, 15.22], [-6.5, 7.44, 15.17], [-1.35, 2.26, 16.97], [-7.19, 5.58, 17.0], [-7.75, -2.3, 16.97], [-0.08, 11.15, 16.98], [-5.54, -1.7, 18.69], [-4.94, 5.69, 18.74], [-9.1, -4.24, 18.75], [-9.7, -1.87, 18.68], [-6.74, -3.84, 18.69], [-4.46, 7.73, 6.65], [-0.77, 5.6, 6.65], [-1.23, 9.07, 6.65], [-3.23, 5.6, 6.52], [-8.83, 4.1, 8.3], [-8.19, 0.0, 8.3], [-2.37, 7.1, 8.3], [-3.23, -1.86, 8.11], [-0.0, 7.47, 8.11], [-4.51, 7.81, 10.03], [-0.68, 5.6, 10.03], [-1.28, 8.99, 10.03], [-3.23, 5.6, 10.02], [-8.84, 4.12, 11.74], [-8.18, 0.0, 11.74], [-2.38, 7.08, 11.74], [-3.23, 9.33, 11.74], [-0.0, 7.47, 11.74], [-4.5, 7.8, 13.48], [-0.69, 5.6, 13.48], [-1.27, 9.0, 13.48], [-3.23, 5.6, 13.48], [-8.81, 4.12, 15.21], [-8.14, -0.03, 15.24], [-2.35, 7.08, 15.21], [-3.23, -1.86, 15.2], [-9.66, 1.85, 15.17], [-4.55, 7.73, 16.85], [-0.6, 5.65, 16.97], [-1.2, 9.0, 16.85], [-3.23, 5.69, 16.98], [-8.91, 4.07, 18.73], [-7.94, -0.17, 18.76], [-2.23, 7.25, 18.69], [-3.24, -1.87, 18.23], [-9.47, 1.68, 18.7], [-0.5, 2.03, 31.88], [-1.0, 0.3, 29.69], [-2.25, 1.59, 28.56], [-0.51, 2.02, 27.46], [-1.0, 0.3, 25.28], [-0.48, 2.01, 23.11], [-2.22, 1.55, 22.02], [-0.92, 0.29, 20.95], [-9.46, 4.61, 31.88], [-0.26, 8.48, 29.69], [-1.5, 9.78, 28.56], [-9.46, 4.61, 27.46], [-0.25, 8.48, 25.28], [-9.42, 4.6, 23.08], [-1.5, 9.78, 21.98], [-0.31, 8.47, 20.92], [-7.22, 6.77, 31.88], [-7.72, 5.04, 29.69], [-8.96, -4.87, 28.56], [-7.22, 6.76, 27.46], [-7.72, 5.04, 25.28], [-7.2, 6.76, 23.09], [-8.9, -4.85, 22.0], [-7.63, 5.14, 20.8], [-8.71, 1.6, 31.88], [-9.21, -0.13, 29.69], [-0.76, 6.76, 28.56], [-8.71, 1.59, 27.46], [-9.21, -0.13, 25.28], [-8.72, 1.61, 23.09], [-0.8, 6.76, 22.02], [-9.3, -0.13, 20.94], [-6.47, 3.75, 31.88], [-6.97, 2.02, 29.69], [-8.22, 3.32, 28.56], [-6.47, 3.74, 27.46], [-6.97, 2.02, 25.28], [-6.47, 3.74, 23.04], [-8.22, 3.34, 21.95], [-7.1, 2.04, 20.79], [-4.23, 5.91, 31.88], [-4.73, 4.18, 29.69], [-5.98, 5.47, 28.56], [-4.24, 5.9, 27.46], [-4.73, 4.18, 25.28], [-4.25, 5.87, 23.08], [-5.95, 5.46, 21.95], [-4.69, 4.05, 20.8], [-7.96, -1.42, 31.88], [-8.46, -3.14, 29.69], [-0.01, 3.75, 28.56], [-7.97, -1.42, 27.46], [-8.46, -3.15, 25.28], [-7.97, -1.4, 23.11], [-0.01, 3.75, 22.07], [-8.41, -3.07, 20.93], [-5.73, 0.74, 31.88], [-6.22, -0.99, 29.69], [-7.47, 0.3, 28.56], [-5.73, 0.73, 27.46], [-6.22, -0.99, 25.28], [-5.74, 0.76, 23.08], [-7.51, 0.34, 22.01], [-6.25, -0.92, 20.95], [-3.49, 2.89, 31.88], [-3.99, 1.16, 29.69], [-5.23, 2.45, 28.56], [-3.49, 2.88, 27.46], [-3.99, 1.16, 25.28], [-3.49, 2.86, 23.1], [-5.25, 2.43, 21.95], [-3.95, 1.11, 20.93], [-1.25, 5.04, 31.88], [-1.75, 3.32, 29.69], [-2.99, 4.61, 28.56], [-1.25, 5.04, 27.46], [-1.75, 3.32, 25.28], [-1.27, 5.02, 23.11], [-3.0, 4.55, 22.01], [-1.71, 3.23, 20.94], [-4.98, -2.28, 31.88], [-5.48, 7.19, 29.69], [-6.72, -2.71, 28.56], [-4.98, -2.29, 27.46], [-5.48, 7.19, 25.28], [-4.97, -2.27, 23.09], [-6.7, -2.67, 22.02], [-5.46, 7.24, 20.92], [-2.74, -0.12, 31.88], [-3.24, -1.85, 29.69], [-4.49, -0.56, 28.56], [-2.74, -0.13, 27.46], [-3.24, -1.85, 25.28], [-2.74, -0.15, 23.09], [-4.49, -0.57, 21.99], [-3.24, -1.86, 20.88], [-2.0, 8.06, 31.88], [-2.49, 6.33, 29.69], [-3.74, 7.62, 28.56], [-2.0, 8.05, 27.46], [-2.49, 6.33, 25.28], [-2.01, 8.06, 23.09], [-3.73, 7.62, 21.98], [-2.54, 6.26, 20.95]], "relaxed_positions_A": [[-7.7, 2.13, 6.65], [-4.0, 0.0, 6.65], [-4.46, 3.47, 6.65], [-6.47, 0.0, 6.52], [-2.37, 4.1, 8.3], [-1.73, 0.0, 8.3], [-5.6, 1.5, 8.3], [-6.47, 3.73, 8.11], [-3.23, 1.87, 8.11], [-7.75, 2.21, 10.03], [-3.91, 0.0, 10.03], [-4.51, 3.39, 10.03], [-6.47, 0.0, 10.02], [-2.38, 4.12, 11.74], [-1.71, 0.0, 11.74], [-5.61, 1.48, 11.74], [-6.47, 3.73, 11.74], [-3.23, 1.87, 11.74], [-7.74, 2.2, 13.48], [-3.92, 0.0, 13.48], [-4.5, 3.4, 13.48], [-6.47, 0.0, 13.48], [-2.37, 4.16, 15.24], [-1.72, 0.02, 15.21], [-5.63, 1.51, 15.22], [-6.47, 3.73, 15.16], [-3.24, 1.9, 15.17], [-7.74, 2.15, 17.01], [-3.98, 0.03, 16.86], [-4.46, 3.42, 17.01], [-6.41, -0.04, 16.98], [-2.32, 4.42, 18.8], [-1.94, 0.03, 18.72], [-5.55, 1.44, 18.76], [-6.47, 3.73, 18.64], [-3.19, 2.17, 18.72], [-1.23, 2.13, 6.65], [-7.24, 5.6, 6.65], [-7.7, -2.13, 6.65], [-0.0, 0.0, 6.52], [-5.6, -1.5, 8.3], [-4.96, 5.6, 8.3], [-8.83, -4.1, 8.3], [-9.7, -1.86, 8.11], [-6.47, -3.73, 8.11], [-1.28, 2.21, 10.03], [-7.14, 5.6, 10.03], [-7.74, -2.21, 10.03], [-9.7, 5.6, 10.02], [-5.61, -1.48, 11.74], [-4.95, 5.6, 11.74], [-8.84, -4.12, 11.74], [0.0, 3.73, 11.74], [-6.47, -3.73, 11.74], [-1.27, 2.2, 13.48], [-7.15, 5.6, 13.48], [-7.74, -2.2, 13.48], [0.0, 0.0, 13.48], [-5.63, -1.5, 15.2], [-4.96, 5.57, 15.22], [-8.88, -4.13, 15.23], [-9.7, -1.87, 15.18], [-6.49, 7.44, 15.17], [-1.36, 2.25, 16.98], [-7.21, 5.63, 17.01], [-7.73, -2.3, 16.99], [-0.07, 11.17, 16.99], [-5.53, -1.68, 18.72], [-4.94, 5.67, 18.76], [-9.14, -4.22, 18.8], [-9.7, -1.86, 18.7], [-6.75, -3.84, 18.72], [-4.46, 7.73, 6.65], [-0.77, 5.6, 6.65], [-1.23, 9.07, 6.65], [-3.23, 5.6, 6.52], [-8.83, 4.1, 8.3], [-8.19, 0.0, 8.3], [-2.37, 7.1, 8.3], [-3.23, -1.86, 8.11], [-0.0, 7.47, 8.11], [-4.51, 7.81, 10.03], [-0.68, 5.6, 10.03], [-1.28, 8.99, 10.03], [-3.23, 5.6, 10.02], [-8.84, 4.12, 11.74], [-8.18, 0.0, 11.74], [-2.38, 7.08, 11.74], [-3.23, 9.33, 11.74], [0.0, 7.47, 11.74], [-4.5, 7.8, 13.48], [-0.69, 5.6, 13.48], [-1.27, 9.0, 13.48], [-3.23, 5.6, 13.48], [-8.81, 4.12, 15.22], [-8.15, -0.03, 15.23], [-2.36, 7.07, 15.2], [-3.24, -1.86, 15.18], [-9.67, 1.86, 15.16], [-4.5, 7.75, 16.86], [-0.61, 5.68, 16.98], [-1.22, 9.02, 16.86], [-3.23, 5.67, 16.98], [-8.91, 4.09, 18.76], [-7.95, -0.2, 18.8], [-2.25, 7.27, 18.72], [-3.23, -1.86, 18.24], [-9.47, 1.68, 18.72], [-0.5, 2.02, 31.94], [-0.99, 0.29, 29.75], [-2.24, 1.58, 28.62], [-0.5, 2.01, 27.52], [-0.99, 0.29, 25.34], [-0.47, 2.0, 23.16], [-2.22, 1.53, 22.06], [-0.9, 0.29, 20.97], [-9.45, 4.6, 31.94], [-0.25, 8.48, 29.75], [-1.49, 9.77, 28.62], [-9.45, 4.6, 27.52], [-0.25, 8.47, 25.34], [-9.42, 4.6, 23.12], [-1.5, 9.77, 22.01], [-0.3, 8.49, 20.94], [-7.21, 6.76, 31.94], [-7.71, 5.03, 29.75], [-8.95, -4.88, 28.62], [-7.21, 6.75, 27.52], [-7.71, 5.03, 25.34], [-7.19, 6.75, 23.15], [-8.88, -4.85, 22.04], [-7.64, 5.12, 20.83], [-8.7, 1.59, 31.94], [-9.2, -0.14, 29.75], [-0.75, 6.75, 28.62], [-8.7, 1.58, 27.52], [-9.2, -0.14, 25.34], [-8.72, 1.6, 23.15], [-0.81, 6.76, 22.05], [-9.31, -0.12, 20.97], [-6.46, 3.74, 31.94], [-6.96, 2.01, 29.75], [-8.21, 3.31, 28.62], [-6.47, 3.74, 27.52], [-6.96, 2.01, 25.34], [-6.47, 3.74, 23.09], [-8.22, 3.34, 21.98], [-7.08, 2.03, 20.83], [-4.23, 5.9, 31.94], [-4.72, 4.17, 29.75], [-5.97, 5.46, 28.62], [-4.23, 5.89, 27.52], [-4.72, 4.17, 25.34], [-4.24, 5.86, 23.12], [-5.93, 5.45, 21.98], [-4.69, 4.06, 20.83], [-7.96, -1.43, 31.94], [-8.45, -3.15, 29.75], [-0.0, 3.74, 28.62], [-7.96, -1.43, 27.52], [-8.45, -3.15, 25.34], [-7.97, -1.41, 23.16], [-0.0, 3.74, 22.09], [-8.38, -3.07, 20.97], [-5.72, 0.73, 31.94], [-6.22, -1.0, 29.75], [-7.46, 0.29, 28.62], [-5.72, 0.72, 27.52], [-6.22, -1.0, 25.34], [-5.74, 0.75, 23.12], [-7.52, 0.34, 22.04], [-6.26, -0.92, 20.96], [-3.48, 2.88, 31.94], [-3.98, 1.15, 29.75], [-5.22, 2.44, 28.62], [-3.48, 2.87, 27.52], [-3.98, 1.15, 25.34], [-3.49, 2.85, 23.15], [-5.25, 2.42, 21.98], [-3.97, 1.1, 20.94], [-1.24, 5.04, 31.94], [-1.74, 3.31, 29.75], [-2.99, 4.6, 28.62], [-1.24, 5.03, 27.52], [-1.74, 3.31, 25.34], [-1.27, 5.01, 23.16], [-2.99, 4.52, 22.04], [-1.71, 3.2, 20.97], [-4.97, -2.29, 31.94], [-5.47, 7.18, 29.75], [-6.72, -2.72, 28.62], [-4.97, -2.29, 27.52], [-5.47, 7.18, 25.34], [-4.97, -2.28, 23.14], [-6.68, -2.68, 22.06], [-5.44, 7.22, 20.94], [-2.73, -0.13, 31.94], [-3.23, -1.86, 29.75], [-4.48, -0.57, 28.62], [-2.74, -0.14, 27.52], [-3.23, -1.86, 25.34], [-2.73, -0.15, 23.14], [-4.48, -0.58, 22.01], [-3.24, -1.87, 20.91], [-1.99, 8.05, 31.94], [-2.49, 6.32, 29.75], [-3.73, 7.61, 28.62], [-1.99, 8.04, 27.52], [-2.49, 6.32, 25.34], [-2.01, 8.04, 23.14], [-3.72, 7.62, 22.01], [-2.54, 6.24, 20.97]], "largest_force_eV_per_A": 0.017}, "run_times": ["structure search with the learned potential PET-MAD and D3 (212 atoms): 371 s on 16 vCPUs (AMD EPYC).", "r²SCAN+rVV10 relaxation of a slab in our DFT code, 7 runs (104 to 212 atoms): 42 to 1,163 s each on 16 vCPUs (AMD EPYC, Intel Xeon).", "r²SCAN+rVV10 single point of a slab in our DFT code, 3 runs (212 atoms): 325 to 379 s each on 60 vCPUs (AMD EPYC, Intel Xeon).", "r²SCAN+rVV10 single point of a slab in our DFT code, 4 runs (104 to 108 atoms): 49 to 137 s each on 16 vCPUs (AMD EPYC, Intel Xeon)."]}